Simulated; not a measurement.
{"property": "adsorption energy", "adsorbate": "HNMe2", "adsorbate_name": "dimethylamine", "adsorbate_formula": "C2H7N", "surface": "bare MgO(100)", "series": ["Adsorption of HNMe2 on bare oxides, changing the oxide"], "definition": "The energy of the slab with one adsorbate, less those of the relaxed clean slab and the free adsorbate, so that a negative one means binding. It has no zero-point, thermal or spin–orbit term.", "method": "Plane-wave PAW DFT, with a dipole correction and Gaussian smearing of 0.01 eV, extrapolated to none. r²SCAN+rVV10 relaxed the slabs at a cutoff of 570 eV with the Γ point. rev-vdW-DF2, RPBE-D3, HSE06-D3 and ωB97M-V are self-consistent single points on those structures, at 510 eV (570 for ωB97M-V). D3 is the dftd3 library's, with zero damping for RPBE and Becke–Johnson damping for HSE06. The free adsorbate is in a box, at Γ, relaxed from a conformer that the learned potential OrbMol chose. The DFT code's cutoffs are the middle of a smooth edge, and its single points have its search for lower electronic states. The slab's runs have no spin, and that with the adsorbate was tested for a magnetic state.", "slab": "The slab was cut from the bulk crystal, with 3 planes, of which the lowest is held. Its back is bare and relaxed. Its cell has 48 Mg and 48 O, and one adsorbate on one side, which is 0.71 per nm².", "search": "The learned potential PET-MAD with D3 proposed poses from 80 starts and 48 further moves. DFT took a few steps in 10 trials, and went on to relax 5. The search was for the whole molecule, and didn't look for its reactions, whose products may lie much lower. Starts were put in contact, so a barrier may lie between the gas and a structure here.", "known_errors": "Against 25 measured energies of small molecules on bare MgO, TiO₂ and ZnO, r²SCAN+rVV10 passed our check. It missed them by 0.12 eV on average (20% of their mean), always binding too strongly, and changes between like cases by 0.08 eV (23%). The other methods' errors in the energies were 9% in rev-vdW-DF2, 17% in RPBE-D3, 24% in HSE06-D3 and 19% in ωB97M-V. In 76 adsorptions of molecules on silicon and, less often, its oxide and nitride, mostly weak ones, the mean differences from our values corrected to CCSD(T) were 8% (0.05 eV) for r²SCAN+rVV10, 10% for rev-vdW-DF2, 12% for ωB97M-V, 15% for RPBE-D3 and 17% for HSE06-D3. In 70 random cases, two searches that were at least as thorough as this one differed by over 0.05 eV in five (by up to 1.2 eV, or about 50%), and in a sixth only one of them found a minimum with the molecule whole. So a lower structure is missed in a few per cent or more. In 25 cases, 1.3 to 2 times the area moved the energy by 0.02 eV on average (1%), and 0.19 at most. In 27 cases on nine crystalline faces, a slab half as thick again moved it by 0.01 eV on average (1%) and 0.08 at most, but on rutile TiO₂(110) the thickness moved it by up to 0.3 eV (12%).", "adsorption_energy_eV": {"r²SCAN+rVV10": -0.85, "rev-vdW-DF2": -0.72, "RPBE-D3": -0.88, "HSE06-D3": -0.93, "ωB97M-V": -0.86}, "agreement": "The 5 functionals agree on the sign. They span 0.21 eV, or 25% of r²SCAN+rVV10's value.", "log10_of_the_desorption_rate_per_s": {"about": "Only an estimate, which takes the binding energy for the barrier. Its prefactor of 1e16 per second is assumed, and could be off by two or three powers of ten. Each 0.1 eV of error in the energy is about another, and r²SCAN+rVV10 mostly binds too strongly, so the true rate is probably higher, and may lie outside the range. A reaction may come first.", "150 °C": {"r²SCAN+rVV10": 6, "range_over_the_functionals": [5, 7]}, "300 °C": {"r²SCAN+rVV10": 9, "range_over_the_functionals": [8, 10]}}, "in_r²SCAN+rVV10": {"geometry": {"about": "A bond here is a distance within 0.4 Å of the sum of two covalent radii, or 0.3 Å with H.", "binding": "Its N is bonded to 1 Mg of the surface.", "bonds_to_the_surface": {"adsorbate N (which had bonds to 2 C and 1 H) to surface Mg (which had bonds to 5 O)": {"ang": [2.28], "bond_index_ICOBI": [0.12]}}, "height_of_its_lowest_N_over_the_outermost_Mg_and_O_ang": 2.4, "its_most_changed_bonds_free_and_adsorbed_ang": {"C–N": [[1.452, 1.463], [1.452, 1.463]]}, "angles_free_and_adsorbed_deg": {"at its bonded N": [[109.4, 109.4, 112.1], [109.0, 109.0, 110.8]]}, "largest_move_in_the_slab_but_for_H_ang": {"Mg": 0.15}, "shortest_distance_to_its_periodic_images_ang": 8.53}, "parts_of_the_energy_eV": {"straining_the_slab": 0.1, "straining_the_adsorbate": 0.01, "joining_the_two_in_those_shapes": -0.96}, "rVV10's_term_within_the_whole_eV": -0.23, "bader_charges_e": {"net_on_the_adsorbate's_atoms": -0.03, "at_its_closest_bonds_before_and_after": {"adsorbate N (which had bonds to 2 C and 1 H)": [-1.03, -1.1], "surface Mg (which had bonds to 5 O)": [1.74, 1.75]}}, "dipole_of_the_free_adsorbate_debye": 0.97, "shift_of_the_vacuum_level_on_adsorption_eV": -0.41, "other_relaxed_structures": [{"binding": "No atom of it is within bonding distance of the surface. It donates 1 hydrogen bond.", "energy_from_the_same_zero_eV": -0.42}], "structure": {"about": "In Å, from the slab's nearest atom, with z along the outward normal.", "cell_ang": [[11.866, 0.0, 0.0], [0.0, 11.866, 0.0], [0.0, 0.0, 25.0]], "adsorbate": ["C 1.24 0.47 2.89", "N -0.01 0.02 2.28", "C -0.48 -1.22 2.89", "H 1.55 1.41 2.44", "H 1.16 0.58 3.98", "H 2.01 -0.28 2.68", "H -0.72 0.74 2.41", "H -1.43 -1.52 2.45", "H -0.59 -1.14 3.98", "H 0.26 -2.01 2.69"], "nearest_atoms_of_the_slab": ["Mg 0.00 0.00 0.00", "O 1.49 1.51 -0.12", "O -1.51 -1.49 -0.11", "O -1.51 1.51 -0.09", "Mg 2.96 0.01 -0.16", "Mg -0.01 -2.96 -0.16", "O 1.49 -1.49 -0.11", "Mg 2.96 2.98 -0.16", "Mg -2.98 -2.96 -0.16", "Mg -2.98 0.01 -0.16", "Mg -0.01 2.98 -0.16", "O 4.44 1.49 -0.10", "O -1.49 -4.44 -0.10", "O 4.44 -1.47 -0.10", "O 1.47 -4.44 -0.10"]}}, "orbital_levels_from_the_vacuum_eV": {"about": "A thin slab's edges differ from a thick crystal's, and may be those of either face. An empty level within 1.2 eV of the vacuum is left out.", "r²SCAN+rVV10": {"clean_slab_over_the_whole_zone": {"highest_filled": -5.45, "lowest_empty": -1.36}, "free_adsorbate": {"highest_filled": -5.28}, "with_the_adsorbate_on_the_mesh": {"highest_filled": -5.04, "shares_of_those_on_the_adsorbate": [0.0]}}, "HSE06": {"clean_slab_over_the_whole_zone": {"highest_filled": -6.1, "lowest_empty": -1.22}, "free_adsorbate": {"highest_filled": -6.07}, "with_the_adsorbate_on_the_mesh": {"highest_filled": -5.7, "shares_of_those_on_the_adsorbate": [0.0]}}}, "runs_below": "They are those on the slab with its adsorbate, and any that ran out of memory. The references' had like inputs, and are left out with their warnings. The first steps were stopped after six on purpose, which the DFT code can call a failure.", "run_times": ["search for poses with the learned potential PET-MAD-S 1.6.0 and D3 (106 atoms): 1,719 s on 16 vCPUs (AMD EPYC).", "r²SCAN+rVV10 first steps from several poses in the DFT code, 3 runs (106 atoms): 214 to 442 s each on 8 vCPUs (AMD EPYC).", "r²SCAN+rVV10 relaxation, 4 runs (106 atoms): 57 to 341 s each on 8 vCPUs (AMD EPYC).", "r²SCAN+rVV10 single point, 2 runs (106 atoms): 133 to 234 s each on 8 vCPUs (AMD EPYC).", "rev-vdW-DF2 and RPBE single points (106 atoms): 40 s on 8 vCPUs (AMD EPYC).", "HSE06 single point (106 atoms): 16 s on one H200.", "ωB97M-V single point (106 atoms): 22 s on one H200."]}